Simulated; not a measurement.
{"formula": "C17H13AgClN3S", "space_group": "P-1", "property": "orbital make-up of the electronic states", "method": {"name": "r²SCAN+rVV10, with Löwdin's projections of the states", "program": "our DFT code", "known_error": "In our tests on 61 crystals, our DFT code and VASP agreed within 0.05 eV on a centre and 1 point on a share nine times in ten, but another choice of orbitals often changes a share by 10 to 60% of itself, and typically moves a centre by 0.1 eV, or by 0.3 for an early metal's d and 0.7 for a metal's p."}, "notes": ["Our DFT code projects the states on free atoms' orbitals, made orthogonal by Löwdin's method, and our own script averages over energy, so counts and shares are approximate.", "A shell's centre is the mean energy of the middle 80% of its filled states, over all its element's atoms, and its marks are the means around their 10% and 90% points. Its count includes its share of the bonds, so a formally empty shell has one too.", "Energies are from the valence-band top, and states are counted down to −12 eV. A shell may have gaps between its marks, so its centre is a mean and needn't be a level. Weight in a distant band can pull a mark far out, and the centre too.", "The shares of the highest filled and the lowest empty state are means over any states that are degenerate with them. Those within 0.3 eV can differ, since a flatter band nearby can outweigh that state.", "The rest of the states lies in shells that aren't named, such as most elements' outer s, or in no orbital, as between the atoms. Most metals' empty p shells aren't projected on, so their neighbours' counts and shares take in part of that weight.", "The remaining notes are on the crystal's structure and ground state.", "r²SCAN+rVV10 puts Cu's and Ag's filled d levels too high, so such a compound's gap is typically 0.6 to 1.1 eV too narrow, and can close."], "caution": "Some of these results are doubtful; see the notes after them.", "values": {"filled_shells": {"Ag 4d": {"electrons_per_atom": 9.7, "centre_eV": -2.52, "lower_mark_eV": -4.1, "upper_mark_eV": -0.9}, "C 2p": {"electrons_per_atom": 2.8, "centre_eV": -5.09, "lower_mark_eV": -9.5, "upper_mark_eV": -1.2}, "N 2p": {"electrons_per_atom": 3.1, "centre_eV": -5.55, "lower_mark_eV": -10.0, "upper_mark_eV": -1.8}, "H 1s": {"electrons_per_atom": 0.7, "centre_eV": -6.15, "lower_mark_eV": -9.9, "upper_mark_eV": -3.3}, "S 3p": {"electrons_per_atom": 3.8, "centre_eV": -4.07, "lower_mark_eV": -7.9, "upper_mark_eV": -1.0}, "Cl 3p": {"electrons_per_atom": 5.7, "centre_eV": -1.99, "lower_mark_eV": -3.7, "upper_mark_eV": -0.6}}, "shares_within_0.3_eV_of_the_valence_band_top_percent": {"Ag 4d": 36, "Cl 3p": 33, "C 2p": 14, "N 2p": 1, "S 3p": 1, "the rest": 15}, "shares_within_0.3_eV_of_the_conduction_band_bottom_percent": {"C 2p": 68, "N 2p": 17, "S 3p": 7, "Ag 4d": 1, "H 1s": 1, "the rest": 5}, "shares_of_the_highest_filled_state_percent": {"Ag 4d": 36, "Cl 3p": 34, "C 2p": 13, "N 2p": 1, "S 3p": 1, "the rest": 15}, "shares_of_the_lowest_empty_state_percent": {"C 2p": 66, "N 2p": 15, "S 3p": 8, "H 1s": 2, "Ag 4d": 2, "the rest": 7}}, "structure": {"cell": {"a": 9.322, "b": 9.48, "c": 9.813, "alpha": 105.09, "beta": 102.62, "gamma": 107.89}, "sites": [["Ag", "2i", 0.0041, 0.0027, 0.3119], ["C", "2i", 0.0243, 0.2781, 0.0167], ["C", "2i", 0.1328, 0.9877, 0.1648], ["C", "2i", 0.1746, 0.5248, 0.1553], ["C", "2i", 0.1758, 0.4564, 0.6289], ["C", "2i", 0.2166, 0.9096, 0.9674], ["C", "2i", 0.2128, 0.6127, 0.6368], ["C", "2i", 0.2331, 0.6696, 0.2725], ["C", "2i", 0.2518, 0.5066, 0.0468], ["C", "2i", 0.2949, 0.3968, 0.644], ["C", "2i", 0.3219, 0.0567, 0.0578], ["C", "2i", 0.3437, 0.2503, 0.3065], ["C", "2i", 0.3674, 0.7907, 0.2801], ["C", "2i", 0.3685, 0.7094, 0.6597], ["C", "2i", 0.3859, 0.6281, 0.0537], ["C", "2i", 0.4436, 0.7703, 0.1725], ["C", "2i", 0.451, 0.4941, 0.668], ["C", "2i", 0.4892, 0.6508, 0.6766], ["N", "2i", 0.045, 0.3919, 0.1346], ["N", "2i", 0.1015, 0.8689, 0.0349], ["N", "2i", 0.2688, 0.101, 0.1771], ["H", "2i", 0.0546, 0.3803, 0.6106], ["H", "2i", 0.12, 0.6593, 0.6235], ["H", "2i", 0.1756, 0.6865, 0.3566], ["H", "2i", 0.2128, 0.8296, 0.865], ["H", "2i", 0.2668, 0.2744, 0.6363], ["H", "2i", 0.2678, 0.3176, 0.2978], ["H", "2i", 0.3404, 0.2157, 0.4041], ["H", "2i", 0.4296, 0.132, 0.0488], ["H", "2i", 0.3947, 0.8301, 0.6623], ["H", "2i", 0.4145, 0.9029, 0.3718], ["H", "2i", 0.4437, 0.6108, 0.9695], ["H", "2i", 0.4565, 0.553, 0.3224], ["H", "2i", 0.4489, 0.1337, 0.8149], ["S", "2i", 0.1564, 0.3153, 0.9163], ["Cl", "2i", 0.1775, 0.9533, 0.5598]], "relaxed_in": "r²SCAN+rVV10", "starting_structure": "a measured one from the Crystallography Open Database"}, "ground_state": {"method": "r²SCAN+rVV10", "program": "our DFT code", "energy_above_hull_meV_per_atom": 247, "magnetic_order": "none"}, "notes_on_the_results": {"notes": ["What a shell has below the lowest energy that is counted, as in the 2s bands of N, O and F, is left out, so its count can be short. That limit may run through a band here, so the marks and centres of N 2p may depend on it."]}, "run_times": {"this_property": ["Our DFT code, r²SCAN+rVV10 single point with density of states (72 atoms, 3×3×3 k-mesh, 7×7×7 k-mesh for the density of states): 9.2 min on 16 vCPUs (Intel Xeon)."]}}